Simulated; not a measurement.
{"formula": "SrTe3S6", "space_group": "Cmc2_1", "property": "refractive index and optical absorption", "method": {"name": "r²SCAN+rVV10 by independent particles, moved to HSE06's gap, without excitons, local fields, phonons or spin–orbit coupling", "program": "dft", "known_error": "In our tests on 54 crystals with direct gaps over 1.2 eV, it missed the refractive index measured below the gap by 3% on average, while Abbe numbers were about a quarter too high, and absorption near the edge was often only half the measured."}, "notes": ["If p, d or f levels of Te form a band edge, spin–orbit coupling mixes them, which can brighten a weak or forbidden transition, though not one that parity forbids, and can shrink the spread between polarisations.", "The onsets share the error of HSE06's gap. In our tests on 150 semiconductors to which it gave 1 to 4 eV, HSE06 missed the measured gap by 0.3 eV on average, and was up to about 1 eV too narrow in ionic ones.", "Coordinates of k are in the reciprocal axes of the conventional cell.", "The remaining notes are on the crystal's structure and ground state.", "Without spin–orbit coupling, a narrow gap in r²SCAN+rVV10 of a compound of Sb, Te, Hg or Tl can be too wide as well as too narrow."], "caution": "Some of these results are doubtful; see the notes after them.", "values": {"refractive_index_at_long_wavelengths": 3.36, "electronic_permittivity": 11.3, "refractive_index_at_589_nm": 4.34, "refractive_index_at_589_nm_by_polarisation": {"along a": 5.03, "along b": 3.77, "along c": 4.16}, "birefringence_at_long_wavelengths": 0.59, "birefringence_at_589_nm": 1.256, "abbe_number": null, "onset_of_direct_absorption_at_1_per_μm_eV": 1.48, "onset_above_band_gap_eV": 0.36, "onset_of_direct_absorption_at_10_per_μm_eV": 2.02, "direct_absorption_at_589_nm_per_μm": 14, "efficiency_of_an_ideal_solar_cell_0.5_μm_thick_by_direct_absorption_percent": 24.0}, "structure": {"cell": {"a": 10.188, "b": 14.487, "c": 7.084}, "sites": [["Sr", "4a", 0, 0.2288, 0], ["Te", "4a", 0, 0.0536, 0.398], ["Te", "8b", 0.1713, 0.4249, 0.6768], ["S", "4a", 0, 0.3159, 0.5465], ["S", "4a", 0, 0.4327, 0.9666], ["S", "8b", 0.1728, 0.0688, 0.8665], ["S", "8b", 0.2078, 0.1954, 0.3229]], "relaxed_in": "r²SCAN+rVV10", "starting_structure": "a calculated one from the Alexandria database"}, "ground_state": {"method": "r²SCAN+rVV10", "program": "dft", "energy_above_hull_meV_per_atom": 79, "magnetic_order": "none"}, "notes_on_the_results": {"notes": ["Every transition is moved up by 0.46 eV, which makes the least direct gap 1.33 eV, as in HSE06. The band gap in HSE06 is 1.12 eV, and without phonons nothing is absorbed between the two.", "The transition across r²SCAN+rVV10's least direct gap, at a point near k = (0.4, 0, 0), is weak: its Kane energy 2|p|²/m is 0.13 eV, as a mean over polarisations (0.09 along a, 0.00 along b and 0.31 along c). The first transition at that point whose mean Kane energy is 1 eV or more lies 0.92 eV higher.", "Some polarisation reaches 1 per μm at 1.35 eV, and at 1.66 eV all of them do, a spread of 0.30 eV. By axis, it is first reached at 1.50 eV along a, 1.66 eV along b and 1.35 eV along c.", "Up to 8 eV, the mean ε₂, smoothed by 0.1 eV, has peaks of 15 at 3.0 eV and 16 at 3.9 eV.", "Light of 589 nm lies above the direct gap, so the index there is the real part of a complex one, which we haven't tested and which can change fast with the wavelength. The mean index rises by 0.2119 from 656 to 486 nm, for an Abbe number of 15.8, which doesn't count, since the crystal absorbs at or near those wavelengths.", "Sunlight (AM1.5G) offers 43.6 mA/cm² above the band gap of 1.12 eV, of which a film 500 nm thick on a mirror, with no reflection at its front, absorbs 31.7 by direct transitions. With only the radiative loss of a perfect absorber with that gap, a film's efficiency would be 24.0%.", "Spin–orbit coupling, which is left out, narrows the least direct gap by 0.10 eV, and may move the onsets by as much."]}, "run_times": {"this_property": ["HSE06 single point with band energies (20 atoms, 36 k-points, bands at 4 k-points): 31 s on 32 vCPUs (AMD EPYC).", "r²SCAN+rVV10 single point with independent-particle optics (20 atoms, 72 k-points, 36-point k-mesh for the optics, 199 bands, k·p interpolation between the k-points): 24 s on 16 vCPUs (AMD EPYC).", "r²SCAN+rVV10 single point with independent-particle optics (20 atoms, 72 k-points, 1 k-point for the optics, 41 empty bands): 33 s on 16 vCPUs (AMD EPYC).", "Together these used 32 vCPU-minutes."]}}